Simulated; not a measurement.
{"formula": "LaMg4Ag2", "space_group": "P4_2/mnm", "property": "relaxed structure and formation energy", "method": {"name": "r²SCAN", "program": "dft", "known_error": "On alloys and other crystals with few anions or none in our tests, it missed measured formation enthalpies by 0.05 eV per atom and volumes by 1.5% on average. Its competing phases and elements may have used any of our builds. Put on one zero, their energies agreed within 0.13 meV per atom in nine of ten, but about one magnetic run in fifty ended in another state."}, "notes": ["A learned potential took the relaxation's first steps, and DFT finished it. No distortion of lower symmetry was looked for, except any that an order of spins or orbitals brings, so the crystal may be unstable against one.", "The hull is built from a list of measured and predicted phases of these elements, in the same method. Most of those were relaxed by a learned potential and then loosely by DFT, which in a few left the potential's cell as it was.", "In our tests the cohesive energies of 22 transition metals missed by 0.4 eV per atom on average, and a compound carries its elements' errors in proportion.", "The states at the Fermi level are averaged over about 0.1 eV.", "The formation energy is relative to double hcp La, hcp Mg and fcc Ag.", "Our list of phases has no other structure of this formula, so none was compared."], "structure": {"cell": {"a": 8.296, "c": 4.678}, "sites": [["La", "2a", 0, 0, 0], ["Mg", "8i", 0.1594, 0.589, 0], ["Ag", "4f", 0.2783, 0.2783, 0]], "relaxed_in": "r²SCAN", "before_relaxation": {"source": "a calculated one from the Alexandria database", "space_group": "P4_2/mnm", "cell": {"a": 8.525, "c": 4.506}, "sites": [["La", "2a", 0, 0, 0], ["Mg", "8i", 0.1621, 0.5865, 0], ["Ag", "4f", 0.2827, 0.2827, 0]]}}, "values": {"formation_energy_eV_per_atom": -0.214, "energy_above_hull_meV_per_atom": 0, "cohesive_energy_eV_per_atom": 2.57, "band_gap_eV": 0.0, "states_at_fermi_level_per_eV_per_atom": 0.48, "unenhanced_sommerfeld_coefficient_mJ_per_K2_per_mol_of_atoms": 1.13, "density_g_per_cm3": 4.66, "volume_Å3_per_atom": 23.0, "magnetic_order": "none", "dimensions_of_bonding": 3, "is_polar": false, "nearest_neighbours_Å": {"Mg–Ag": 2.76, "La–Ag": 3.27}, "neighbours": {"La": "6 Ag (2 at 3.27 and 4 at 3.50 Å) and 12 Mg (4 at 3.66 and 8 at 3.74 Å)", "Mg": "3 Ag (1 at 2.76 and 2 at 2.86 Å), 6 Mg (1 at 2.95, 1 at 3.03 and 4 at 3.17 Å) and 3 La (1 at 3.66 and 2 at 3.74 Å)", "Ag": "6 Mg (2 at 2.76 and 4 at 2.86 Å) and 3 La (1 at 3.27 and 2 at 3.50 Å)"}, "lowest_mixture_of_other_formulas": [{"formula": "LaMg3Ag2", "space_group": "P6/mmm", "share_of_atoms": 0.612, "formation_energy_eV_per_atom": -0.231, "structure_is_from": "Alexandria"}, {"formula": "LaMg9Ag3", "space_group": "C2/m", "share_of_atoms": 0.265, "formation_energy_eV_per_atom": -0.167, "structure_is_from": "Alexandria"}, {"formula": "LaMg4Ag", "space_group": "P-62m", "share_of_atoms": 0.122, "formation_energy_eV_per_atom": -0.183, "structure_is_by_analogy": true}], "energy_above_that_mixture_meV_per_atom": -6}, "notes_on_the_results": {"notes": ["The relaxed crystal is itself among the listed phases, one from Alexandria.", "No lower state came from starting with parallel or opposed spins."]}, "run_times": {"relaxation_and_ground_state": ["The learned potential PET-MAD, first guess at the structure, which DFT may not use (14 atoms): 12 s on 4 vCPUs (AMD EPYC).", "r²SCAN single point, 9 runs (14 atoms): from 11 s (108 k-points, light settings) to 23 s (90 k-points, spin-polarised, light settings) on 4 vCPUs (AMD EPYC), summing to 2.6 min.", "r²SCAN single point, 2 runs (28 atoms, spin-polarised, light settings): 21 s (54 k-points) and 26 s (64 k-points) on 16 vCPUs (AMD EPYC).", "r²SCAN relaxation (14 atoms, 128 k-points, 5 steps): 11 s on 16 vCPUs (AMD EPYC).", "r²SCAN single point with band energies (14 atoms, 160 k-points, bands at 98 k-points): 13 s on 16 vCPUs (AMD EPYC).", "Together these used 30 vCPU-minutes."]}}